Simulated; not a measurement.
{"formula": "Sr2SiS4", "space_group": "Pnma", "property": "relaxed structure and formation energy", "method": {"name": "r²SCAN+rVV10", "program": "dft"}, "notes": ["A learned potential took the relaxation's first steps, and DFT finished it. No distortion of lower symmetry was looked for, except any that an order of spins or orbitals brings, so the crystal may be unstable against one.", "The hull is built from a list of measured and predicted phases of these elements, in the same method. Most of those were relaxed by a learned potential and then loosely by DFT, which in a few left the potential's cell as it was.", "A label such as Sr1 counts that element's sites, in the structure's order.", "The gap in r²SCAN+rVV10 is typically 20 to 30% too narrow, by our tests."], "structure": {"cell": {"a": 13.947, "b": 8.709, "c": 6.367}, "sites": [["Sr", "4a", 0, 0, 0], ["Sr", "4c", 0.2228, 0.25, 0.4723], ["Si", "4c", 0.4037, 0.25, 0.9065], ["S", "4c", 0.0467, 0.25, 0.7162], ["S", "4c", 0.4093, 0.25, 0.2388], ["S", "8d", 0.1696, 0.5553, 0.2801]], "relaxed_in": "r²SCAN+rVV10", "before_relaxation": {"source": "a guess, made by putting other elements into another crystal's structure, and relaxing or resizing it with learned potentials", "space_group": "Pnma", "cell": {"a": 14.2, "b": 8.639, "c": 6.395}, "sites": [["Sr", "4a", 0, 0, 0], ["Sr", "4c", 0.2227, 0.25, 0.4839], ["Si", "4c", 0.4024, 0.25, 0.9113], ["S", "4c", 0.0435, 0.25, 0.707], ["S", "4c", 0.4044, 0.25, 0.2426], ["S", "8d", 0.168, 0.5532, 0.2819]]}}, "values": {"formation_energy_eV_per_atom": -1.796, "energy_above_hull_meV_per_atom": 44, "cohesive_energy_eV_per_atom": 4.8, "band_gap_eV": 3.43, "gap_is_direct": true, "least_direct_gap_eV": 3.43, "density_g_per_cm3": 2.85, "volume_Å3_per_atom": 27.62, "magnetic_order": "none", "dimensions_of_bonding": 3, "is_polar": false, "nearest_neighbours_Å": {"Si–S": 2.12, "Sr–S": 2.9}, "neighbours": {"Sr1": "6 S (2 at 2.90, 2 at 3.00 and 2 at 3.02 Å) [SrS₆ octahedron, angles 72 to 108°]", "Sr2": "6 S at 2.91 to 3.02 Å [SrS₆ octahedron, angles 69 to 123°]", "Si": "4 S (1 at 2.12 and 3 at 2.14 Å) [SiS₄ tetrahedron, angles 105 to 113°]", "S1": "1 Si at 2.14 Å and 3 Sr (2 at 2.90 and 1 at 2.91 Å)", "S2": "1 Si at 2.12 Å and 3 Sr (1 at 3.00 and 2 at 3.02 Å)", "S3": "1 Si at 2.14 Å and 3 Sr (1 at 2.99, 1 at 3.00 and 1 at 3.02 Å)"}, "shortest_distances_of_other_pairs_Å": {"Sr–Si": 3.64}, "lowest_mixture_of_other_formulas": [{"formula": "SrSi2S5", "space_group": "I-42d", "share_of_atoms": 0.571, "formation_energy_eV_per_atom": -1.238, "structure_is_from": "our own calculations"}, {"formula": "SrS", "space_group": "Fm-3m", "share_of_atoms": 0.429, "formation_energy_eV_per_atom": -2.489, "structure_is_from": "the Materials Project"}], "energy_above_that_mixture_meV_per_atom": -21}, "measured": ["Measured on Sr2SiS4 (monoclinic P21/m): band gap 4.35 eV (powder, diffuse reflectance).", "Measured on Sr2SiS4 (monoclinic, P21/m): density 3.23 g/cm³ (X-ray density).", "Measured on Sr2SiS4 (monoclinic, P21/m): density 3.18 g/cm³ (direct density measurement).", "Measured on Sr2SiS4 (P21/m): optical gap 4.35 eV (roughly, the onset of absorption, at an unstated temperature, by diffuse reflectance, on a powder)."], "notes_on_the_results": {"notes": ["Through its 6 S, Sr1 shares edges with 4 Sr and 2 Si, and corners with 4 Sr (Sr–S–Sr 107 to 121°) and 2 Si. Through its 6 S, Sr2 shares edges with 2 Sr and 1 Si, and corners with 8 Sr (Sr–S–Sr 107 to 130°) and 4 Si. Through its 4 S, Si shares edges with 3 Sr, and corners with 6 Sr.", "The formation energy is relative to fcc Sr (ferromagnetic in r²SCAN+rVV10, unlike the real metal; the moments lower that metal by about 8 meV per Sr atom), diamond Si and orthorhombic S₈.", "The crystal lies 44 meV per atom above another structure of this formula, one from the Materials Project in space group P2_1/m. That structure has a formation energy of −1.840 eV per atom and 24.1 Å³ per atom, and is listed with 14 atoms in its primitive cell. On its own mesh of k-points, that structure's gap is 3.4 eV in r²SCAN+rVV10. The Materials Project or the COD lists a sample in that space group.", "The relaxed crystal is itself among the listed phases, one built by analogy with a form of Ca₂SiS₄.", "No moments survive from a start with parallel spins.", "The band gap is direct, at a point near k = (0, 0, 0.46). Here k is in the reciprocal axes of the conventional cell."], "on_the_method": {"known_error": "On compounds with a large volume per atom in our tests, it missed measured formation enthalpies by 0.06 eV per atom and volumes by 1.7% on average. Its competing phases and elements may have used any of our builds. Put on one zero, their energies agreed within 0.13 meV per atom in nine of ten, but about one magnetic run in fifty ended in another state."}}, "run_times": {"relaxation_and_ground_state": ["The learned potential PET-MAD, first guess at the structure, which DFT may not use (28 atoms): 15 s on 4 vCPUs (AMD EPYC).", "r²SCAN+rVV10 single point, 2 runs (28 atoms): 11 s (48 k-points) and 14 s (12 k-points, spin-polarised) on 16 vCPUs (AMD EPYC).", "r²SCAN+rVV10 relaxation (28 atoms, 12 k-points, 5 steps): 12 s on 16 vCPUs (AMD EPYC).", "r²SCAN+rVV10 single point with band energies, 3 runs (28 atoms, 12 k-points): from 11 s (bands at 21 k-points) to 33 s (bands at 80 k-points) on 16 vCPUs (AMD EPYC), summing to 57 s.", "Together these used 26 vCPU-minutes."]}}